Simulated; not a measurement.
{"formula": "SrSn3Cl8", "space_group": "Pm-3m", "property": "relaxed structure and formation energy", "method": {"name": "r²SCAN+rVV10", "program": "dft"}, "notes": ["The values with spin–orbit coupling rest on a further run, with no atom moved. All the others leave it out.", "The hull is built from a list of measured and predicted phases of these elements, in the same method. Most of those were relaxed by a learned potential and then loosely by DFT, which in a few left the potential's cell as it was.", "The formation energy is relative to fcc Sr (ferromagnetic in r²SCAN+rVV10, unlike the real metal; the moments lower that metal by about 8 meV per Sr atom), grey Sn and Cl₂ molecules.", "Our list of phases has no other structure of this formula, so none was compared.", "The gap of a halide in r²SCAN+rVV10 is typically 25 to 35% too narrow, by our tests."], "structure": {"cell": {"a": 6.886}, "sites": [["Sr", "1a", 0, 0, 0], ["Sn", "3c", 0, 0.5, 0.5], ["Cl", "8g", 0.251, 0.251, 0.251]], "relaxed_in": "r²SCAN+rVV10", "before_relaxation": {"source": "a calculated one from the Alexandria database", "space_group": "R-3m", "cell": {"a": 8.714, "c": 18.456}, "sites": [["Sr", "3a", 0, 0, 0], ["Sn", "9e", 0.5, 0, 0], ["Cl", "6c", 0, 0, 0.254], ["Cl", "18h", 0.165, 0.835, 0.589]]}}, "values": {"formation_energy_eV_per_atom": -1.592, "energy_above_hull_meV_per_atom": 59, "cohesive_energy_eV_per_atom": 3.49, "band_gap_eV": 2.86, "gap_is_direct": false, "least_direct_gap_eV": 3.34, "density_g_per_cm3": 3.7, "volume_Å3_per_atom": 27.21, "magnetic_order": "none", "formation_energy_with_spin_orbit_eV_per_atom": -1.583, "band_gap_with_spin_orbit_eV": 2.82, "least_direct_gap_with_spin_orbit_eV": 3.29, "dimensions_of_bonding": 3, "is_polar": false, "nearest_neighbours_Å": {"Sn–Cl": 2.98, "Sr–Cl": 2.99}, "neighbours": {"Sr": "8 Cl at 2.99 Å [SrCl₈ cube]", "Sn": "8 Cl at 2.98 Å [SnCl₈ cube]", "Cl": "3 Sn at 2.98 Å and 1 Sr at 2.99 Å"}, "lowest_mixture_of_other_formulas": [{"formula": "SrSn2Cl6", "space_group": "Cc", "share_of_atoms": 0.75, "formation_energy_eV_per_atom": -1.795, "structure_is_from": "our own calculations"}, {"formula": "SnCl2", "space_group": "Pnma", "share_of_atoms": 0.25, "formation_energy_eV_per_atom": -1.218, "structure_is_from": "the Materials Project"}], "energy_above_that_mixture_meV_per_atom": 59}, "notes_on_the_results": {"notes": ["DFT reaches this structure both by itself and after a learned potential has taken the relaxation's first steps. No distortion of lower symmetry was looked for, except any that an order of spins or orbitals brings, so the crystal may be unstable against one.", "The crystal's relaxation began in space group R-3m with 12 atoms in the primitive cell, and ended within 0.03 Å of the higher symmetry of space group Pm-3m.", "Through its 8 Cl, Sr shares edges with 12 Sn. Through its 8 Cl, Sn shares edges with 4 Sr and 8 Sn.", "The crystal's strongest bonds, judged by their lengths, formed layers before its relaxation, and now form a three-dimensional network. A bond that joins them, Sn–Cl, has shortened from 4.72 to 2.98 Å.", "No moments survive from a start with parallel spins.", "The band gap is indirect, from R to X. The least direct gap lies at X."], "on_the_method": {"known_error": "On compounds with a large volume per atom in our tests, it missed measured formation enthalpies by 0.06 eV per atom and volumes by 1.7% on average. Its competing phases and elements may have used any of our builds. Put on one zero, their energies agreed within 0.13 meV per atom in nine of ten, but about one magnetic run in fifty ended in another state."}}, "run_times": {"relaxation_and_ground_state": ["The learned potential PET-MAD, first guess at the structure, which DFT may not use (12 atoms): 16 s on 4 vCPUs (AMD EPYC).", "r²SCAN+rVV10 single point, 3 runs (12 atoms, 3×3×3 k-mesh): from 5 s to 25 s (spin-polarised) on 4 vCPUs (Intel Xeon), summing to 37 s.", "r²SCAN+rVV10 relaxation, 4 runs (12 atoms): from 16 s (3×3×3 k-mesh, 3 steps) to 50 s (3×3×3 k-mesh, 11 steps) on 4 vCPUs (Intel Xeon), summing to 1.8 min.", "r²SCAN+rVV10 relaxation (12 atoms, 128 k-points, 2 steps): 4 s on 16 vCPUs (AMD EPYC).", "r²SCAN+rVV10 single point with band energies, 2 runs (12 atoms, 32 k-points): 13 s (bands at 6 k-points) and 18 s (bands at 19 k-points) on 4 vCPUs (Intel Xeon).", "r²SCAN+rVV10+SOC single point with band energies (12 atoms, 3×3×3 k-mesh, bands at 8 k-points): 4 s on 16 vCPUs (AMD EPYC).", "Together these used 15 vCPU-minutes."]}}